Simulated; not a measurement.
{"formula": "K3Sc2PuS6", "space_group": "C2/m", "property": "electric field gradients and quadrupole couplings", "method": {"name": "r²SCAN", "program": "dft", "known_error": "In our tests on 74 crystals, none a known magnet or with a U, 83 quadrupole couplings lay typically 10% from the measured ones, but small ones can be far off, and in four salts with nearly degenerate d orbitals Fe's Mössbauer splittings were mostly 1.6 to 3 times too large."}, "notes": ["The gradients are for atoms at rest. Vzz is the tensor's principal value of largest size. A coupling is the size of eQVzz/h, for the isotope's tabulated quadrupole moment Q (Stone, IAEA, INDC(NDS)-0833, 2021). A site's number counts its element's sites in the structure's order.", "Spin–orbit coupling is left out, which can move the gradients at and beside Pu. In our tests it moved some heavy elements' by next to nothing, and Bi's in Bi₂Se₃ by over half.", "The gradients are those of the magnetic state, whose order, uneven filling of the orbitals or slight distortion can give a site a gradient or an asymmetry that the structure's symmetry forbids. Where it makes a site's atoms differ, the largest is given. An NQR line leaves out the hyperfine field of that order, which would split it.", "The remaining notes are on the crystal's structure and ground state.", "A partly filled 5f shell has several states in r²SCAN, and a calculation can end in one that is up to 0.1 eV per atom above the lowest, with another gap and another ranking of the magnetic orders.", "r²SCAN puts the filled 5f levels of plutonium too high and the empty ones too low, so the real gap may be much wider than r²SCAN's.", "r²SCAN can choose the wrong magnetic order, or give one to a crystal that really has none."], "caution": "The crystal's structure or ground state is in some doubt; see the notes after the results.", "structure": {"cell": {"a": 6.81, "b": 11.857, "c": 7.62, "beta": 107.47}, "sites": [["K", "2a", 0, 0, 0], ["K", "4g", 0, 0.3361, 0], ["Sc", "4h", 0, 0.1671, 0.5], ["Pu", "2d", 0, 0.5, 0.5], ["S", "4i", 0.2149, 0, 0.6958], ["S", "8j", 0.2405, 0.3243, 0.6964]], "relaxed_in": "r²SCAN", "starting_structure": "a calculated one from the Alexandria database"}, "values": {"sites": {"K1": {"Vzz_1e21_V_per_m2": -2.5, "asymmetry": 0.04, "isotope": "39K", "quadrupole_coupling_size_MHz": 3.64, "highest_NQR_line_MHz": 1.82}, "K2": {"Vzz_1e21_V_per_m2": -2.36, "asymmetry": 0.07, "isotope": "39K", "quadrupole_coupling_size_MHz": 3.44, "highest_NQR_line_MHz": 1.72}, "Sc": {"Vzz_1e21_V_per_m2": 0.56, "asymmetry": 0.16, "Vzz_axis": "at 57° to its shortest bond (to S)", "isotope": "45Sc", "quadrupole_coupling_size_MHz": 2.97, "highest_NQR_line_MHz": 0.634}, "Pu": {"Vzz_1e21_V_per_m2": null}, "S1": {"Vzz_1e21_V_per_m2": -1.33, "asymmetry": 0.49, "isotope": "33S", "quadrupole_coupling_size_MHz": 2.23, "highest_NQR_line_MHz": 1.16}, "S2": {"Vzz_1e21_V_per_m2": -1.6, "asymmetry": 0.48, "isotope": "33S", "quadrupole_coupling_size_MHz": 2.69, "highest_NQR_line_MHz": 1.4}}}, "ground_state": {"method": "r²SCAN", "program": "dft", "energy_above_hull_meV_per_atom": 12, "magnetic_order": "antiferromagnetic", "kind_of_order_is_decided_in_this_method": false}, "notes_on_the_results": {"notes": ["In 10²¹ V/m², Vzz comes out as +19.9 (asymmetry 0.10) at Pu. That isn't given as a value, since the f shell may be partly filled, and this calculation can't be relied on for which of its orbitals are filled.", "The remaining notes are on the crystal's structure and ground state.", "The ground state's moments on plutonium are the spins alone, without the orbital moments that spin–orbit coupling brings. The real moments on plutonium, and their order, may be quite different, or they may vanish.", "The magnetic order is undecided, since the lowest states are too close to rank with confidence.", "The gap depends on the order: in r²SCAN and on the same k-points, another state, with a net moment of 5.0 μB per formula unit, has a gap that is 0.06 eV narrower."]}, "run_times": {"this_property": ["r²SCAN single point with electric field gradients (24 atoms, 80 k-points, spin-polarised): 37 s on 16 vCPUs (Intel Xeon)."]}}